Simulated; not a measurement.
{"formula": "Hg2TcCl8", "space_group": "C2/m", "property": "relaxed structure and formation energy", "method": {"name": "r²SCAN+rVV10", "program": "dft", "known_error": "On layered crystals in our tests, it missed measured formation enthalpies by 0.08 eV per atom and volumes by 1.9% on average. Its competing phases and elements may have used any of our builds. Put on one zero, their energies agreed within 0.13 meV per atom in nine of ten, but about one magnetic run in fifty ended in another state."}, "notes": ["The values with spin–orbit coupling rest on a further run, with no atom moved and the spins started along c. All the others leave it out.", "The hull is built from a list of measured and predicted phases of these elements, in the same method. Most of those were relaxed by a learned potential and then loosely by DFT, which in a few left the potential's cell as it was.", "In our tests the cohesive energies of 22 transition metals missed by 0.4 eV per atom on average, and a compound carries its elements' errors in proportion.", "The density takes Tc's mass number as 98.", "A label such as Cl1 counts that element's sites, in the structure's order.", "The formation energy is relative to solid Hg, hcp Tc and Cl₂ molecules.", "Our list of phases has no other structure of this formula, so none was compared.", "Technetium has no stable isotope, so this crystal is radioactive.", "Its gap is called direct or indirect in the zone of the magnetic cell, which is twice as large as the crystal's primitive cell and folds its bands.", "Without a U, the gap in r²SCAN+rVV10 of a compound with moments on an open d shell can be several times too narrow.", "r²SCAN+rVV10 can choose the wrong magnetic order, or give one to a crystal that really has none."], "structure": {"cell": {"a": 11.59, "b": 7.85, "c": 6.358, "beta": 90.3}, "sites": [["Hg", "4g", 0, 0.2788, 0], ["Tc", "2c", 0, 0, 0.5], ["Cl", "4i", 0.1194, 0, 0.8039], ["Cl", "4i", 0.3616, 0, 0.152], ["Cl", "8j", 0.118, 0.2126, 0.3522]], "relaxed_in": "r²SCAN+rVV10", "before_relaxation": {"source": "a calculated one from the Alexandria database", "space_group": "C2/m", "cell": {"a": 12.806, "b": 8.524, "c": 6.325, "beta": 90.1}, "sites": [["Hg", "4g", 0, 0.2892, 0], ["Tc", "2c", 0, 0, 0.5], ["Cl", "4i", 0.1141, 0, 0.7903], ["Cl", "4i", 0.3719, 0, 0.1441], ["Cl", "8j", 0.1044, 0.1975, 0.3366]]}}, "values": {"formation_energy_eV_per_atom": -0.904, "energy_above_hull_meV_per_atom": 29, "cohesive_energy_eV_per_atom": 2.6, "band_gap_eV": 1.58, "gap_is_direct": false, "least_direct_gap_eV": 1.59, "density_g_per_cm3": 4.49, "volume_Å3_per_atom": 26.29, "magnetic_order": "antiferromagnetic", "kind_of_order_is_decided_in_this_method": true, "net_moment_μB_per_formula_unit": 0.0, "formation_energy_with_spin_orbit_eV_per_atom": -0.898, "band_gap_with_spin_orbit_eV": 1.55, "dimensions_of_bonding": 2, "is_polar": false, "nearest_neighbours_Å": {"Tc–Cl": 2.36, "Hg–Cl": 2.56}, "neighbours": {"Hg": "6 Cl (2 at 2.56, 2 at 2.67 and 2 at 2.88 Å) [HgCl₆ octahedron, uneven bonds, angles 75 to 98°]", "Tc": "6 Cl (4 at 2.36 and 2 at 2.37 Å) [TcCl₆ octahedron]", "Cl1": "1 Tc at 2.37 Å and 2 Hg at 2.88 Å", "Cl2": "2 Hg at 2.56 Å (86° apart)", "Cl3": "1 Tc at 2.36 Å and 1 Hg at 2.67 Å (Tc–Cl–Hg 100°)"}, "shortest_distances_of_other_pairs_Å": {"Hg–Hg": 3.47, "Hg–Tc": 3.86}, "lowest_mixture_of_other_formulas": [{"formula": "HgCl2", "space_group": "Pnma", "share_of_atoms": 0.545, "formation_energy_eV_per_atom": -0.845, "structure_is_from": "the Materials Project"}, {"formula": "TcCl4", "space_group": "Pbca", "share_of_atoms": 0.455, "formation_energy_eV_per_atom": -1.039, "structure_is_from": "the Materials Project"}], "energy_above_that_mixture_meV_per_atom": 29}, "notes_on_the_results": {"notes": ["DFT reaches this structure both by itself and after a learned potential has taken the relaxation's first steps. No distortion of lower symmetry was looked for, except any that an order of spins or orbitals brings, so the crystal may be unstable against one.", "Through its 6 Cl, Hg shares edges with 2 Hg and 2 Tc. Through its 6 Cl, Tc shares edges with 4 Hg.", "The strongest bonds, judged by their lengths, form layers, and the shortest contact between those is Cl–Cl at 3.52 Å."]}, "run_times": {"relaxation_and_ground_state": ["The learned potential PET-MAD, first guess at the structure, which DFT may not use (11 atoms): 10 s on 4 vCPUs (Intel Xeon).", "r²SCAN+rVV10 single point, 7 runs (11 atoms): from 8 s (36 k-points, spin-polarised, light settings) to 19 s (30 k-points, spin-polarised) on 4 vCPUs, summing to 86 s.", "r²SCAN+rVV10 single point, 11 runs (spin-polarised, light settings): from 4 s (22 atoms, 24 k-points) to 23 s (22 atoms, 18 k-points) on 16 vCPUs, summing to 1.8 min.", "r²SCAN+rVV10 relaxation, 6 runs (spin-polarised): from 6 s (11 atoms, 24 k-points, 6 steps) to 27 s (22 atoms, 75 k-points, 5 steps) on 16 vCPUs, summing to 80 s.", "r²SCAN+rVV10 single point with band energies, 3 runs (22 atoms, spin-polarised): from 7 s (16 k-points, bands at 11 k-points) to 54 s (75 k-points, bands at 57 k-points) on 16 vCPUs, summing to 78 s.", "r²SCAN+rVV10+SOC single point with band energies (22 atoms, 16 k-points, bands at 11 k-points): 37 s on 16 vCPUs (Intel Xeon).", "Together these used 87 vCPU-minutes."]}}